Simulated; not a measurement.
{"material": "amorphous SiO₂/largely crystalline HfO₂ with an oxide layer of 50% Sc and 50% Ta, at 10.9×10¹⁴ cations/cm²", "family": "thinner and thicker dipole layers between amorphous silica and largely crystalline hafnia", "design": {"dopant": "Ta", "codopant": "Sc", "share": 50, "cations": 12}, "added_cations_1e14_per_cm2": {"Sc": 5.44, "Ta": 5.44}, "method": "Learned potentials made this structure. NEP89 quenched the two films, and PET-MAD relaxed them, and then, with every mass set to 25 u, melted the middle of the stack at 5000 K, held it at 3200 K for 4.5 ps, cooled it to 1400 K in 9 ps and then to 100 K, and relaxed it. r²SCAN at 500 eV (PAW, Γ point, dipole correction) then relaxed it for up to 12 steps, towards 0.12 eV/Å. Atoms tagged 0 stayed where the potentials put them, and those tagged 2 moved as one body. The undoped stacks' and crystalline oxides' values were calculated beforehand in the DFT code, with the same PAW files. A threshold shift is the vacuum step of a blank, which is the same stack with a layer of HfO₂, less this stack's. The blank's layer has as many cations as this one. What HSE06 adds to the blank is taken from a blank with eight. No cell was tested for whether bonds still join the silica to the hafnia.", "check_against_measurements": "At this dose the method failed its check. With La, Al and Y, mean shifts from the blank were 0.37 V off, where predicting no shift gives 0.29, though the three came out in the measured order. From the stack with no layer, which wasn't the check's zero, they were 0.20 V off. The measured values were interpolated or scaled from other doses, and the other elements and quantities are unchecked at this one. Measured with Sc alone, in other stacks: −0.05 V for a whole film of its oxide, with fixed charge taken out (Adachi et al., ECS Transactions 11(4), 157, 2007). Measured with Ta alone, in other stacks: about +0.1 V from a cap of unknown dose (Sato et al., VLSI Symposium 2008).", "limits": "There is no silicon channel, gate metal or fixed charge, and the layer was put at the interface by hand. The potentials have no explicit long-range electrostatics. PET-MAD's energies favour large dipoles more than r²SCAN's do, so it probably exaggerates differences between layers. The slab's free faces can set its gap. The melt's height is fixed by an assumed volume for each oxide, which the added thickness mostly repeats.", "note": "This is one small glass. Its step scatters from glass to glass by 0.6 to 1.2 V, depending on the layer, so only the mean of many is a prediction. A state's shares are as the DFT code divides it among the atoms, and another division would give other shares.", "zero_of_the_shifts": "The blank only adds HfO₂ to HfO₂, which should shift nothing, yet its vacuum step lies 0.41 ± 0.05 V from that of the stack with no layer, for an unknown cause. So the zero of these shifts is unsure by about that much, and those from the blank were mostly more negative than the measured ones. This layer's mean shift is negative from the blank and positive from the stack with no layer, so the calculation doesn't show which way it moves a threshold.", "threshold_shift_of_all_cells_V": {"mean": -0.111, "standard_error": 0.075, "cells": 128, "mean_from_the_stack_with_no_layer": 0.299}, "r2SCAN": {"vacuum_step_hafnia_less_silica_eV": -2.117, "slab_gap_eV": 4.022, "highest_filled_state_shares": {"O": 0.95, "Si": 0.03, "Hf": 0.0, "Sc": 0.01, "Ta": 0.0}, "lowest_empty_state_shares": {"O": 0.36, "Si": 0.0, "Hf": 0.14, "Sc": 0.03, "Ta": 0.46}, "threshold_shift_V": 0.832, "largest_force_left_eV_per_angstrom": 0.077, "dopants": {"Sc": {"effective_coordination_number": 4.87, "oxygen_bond_angstrom": 2.058, "share_of_its_oxygens_on_Si": 0.19, "share_of_its_oxygens_on_Hf": 0.58}, "Ta": {"effective_coordination_number": 4.52, "oxygen_bond_angstrom": 1.914, "share_of_its_oxygens_on_Si": 0.23, "share_of_its_oxygens_on_Hf": 0.46}}, "Si_O_Si_bridges": 42, "oxygens_on_one_Si": 12, "O_O_bonds": 0}, "structure_from_the_learned_potentials": {"cell_angstrom": [10.5, 10.5, 31.0], "elements": "O O Si Si Si Si O Si O O O Si O O O O O O O O Si Si Si Si O O O O O O O Si O O O O O O Si O Si O O O Si Si Si Si O O Si Si Si O O O Si O O O O O O Si Si Si O O O O O O Hf O O O Hf O Hf O O Hf Hf O Hf O O O O Hf O Hf Hf O O O O O O O O O O O O O O O O Hf O O Hf Hf O Hf O O O O Hf Hf Hf O Hf Hf Hf Hf O O O O O O Hf O O O O Hf Hf O O Hf Sc O O O O Ta O Ta Sc O O O Sc O O Sc O O O Sc O Ta O O O Ta O O Ta Ta Sc O O O O O", "tags": "010000111110011101010010010000100010011011011011111011111011000100110000112111222221222122211122112221212111111212222112121212211211222112112121111111111111111111111111111111111111", "positions_angstrom": [[1.488, 1.186, 7.138], [3.742, 1.059, 10.554], [5.208, 3.607, 6.482], [2.001, 6.512, 8.702], [0.108, 1.765, 7.832], [2.524, 10.424, 6.912], [0.445, 3.965, 11.12], [8.96, 0.648, 12.312], [3.906, 1.276, 13.314], [2.035, 10.158, 12.276], [5.634, 3.361, 12.708], [10.142, 4.735, 8.132], [2.964, 9.984, 8.43], [9.52, 8.483, 10.606], [4.718, 9.298, 10.009], [4.294, 9.041, 15.626], [0.076, 7.246, 5.338], [8.538, 7.823, 13.066], [6.92, 10.474, 6.35], [4.126, 6.488, 16.356], [5.449, 0.636, 6.684], [6.545, 5.991, 6.623], [3.6, 6.141, 11.08], [3.738, 6.014, 6.346], [5.057, 3.62, 8.098], [6.581, 4.098, 10.326], [7.717, 6.801, 5.867], [5.443, 2.107, 6.005], [2.614, 6.814, 5.514], [1.752, 9.341, 5.98], [2.393, 6.884, 10.22], [5.653, 4.68, 9.161], [9.348, 0.839, 7.323], [1.266, 7.563, 7.706], [6.922, 8.194, 10.654], [9.539, 5.99, 7.311], [3.376, 6.123, 7.932], [9.954, 10.22, 13.241], [9.481, 4.614, 10.988], [9.103, 8.836, 6.453], [0.93, 9.507, 13.324], [0.562, 1.849, 9.411], [10.342, 3.314, 7.352], [10.015, 1.645, 11.682], [6.796, 4.149, 11.943], [9.23, 7.217, 6.267], [3.0, 0.928, 12.016], [5.138, 7.65, 15.945], [4.426, 5.253, 10.02], [9.136, 4.509, 9.395], [0.683, 2.403, 10.948], [4.172, 0.146, 9.309], [5.443, 8.571, 11.232], [8.402, 3.83, 11.918], [9.691, 6.106, 11.493], [3.142, 5.166, 12.26], [9.75, 7.618, 11.977], [7.96, 9.428, 8.547], [2.062, 2.264, 11.841], [8.108, 0.026, 11.071], [6.523, 4.466, 6.056], [3.907, 4.44, 5.919], [3.986, 0.092, 6.164], [8.11, 9.175, 10.159], [1.427, 7.761, 6.09], [8.323, 10.082, 7.121], [6.808, 5.596, 12.76], [0.638, 8.017, 12.722], [5.176, 6.732, 6.156], [1.083, 5.178, 8.742], [6.45, 5.825, 8.274], [5.37, 0.556, 8.303], [9.035, 9.693, 20.212], [4.099, 3.168, 20.131], [7.493, 4.295, 23.84], [5.741, 5.873, 21.894], [2.482, 9.354, 16.598], [9.169, 5.578, 21.994], [7.494, 8.076, 25.219], [0.498, 6.829, 23.637], [3.994, 4.3, 23.849], [5.744, 5.411, 24.123], [3.992, 8.079, 25.224], [5.729, 0.933, 21.9], [5.744, 0.167, 24.131], [0.494, 4.3, 23.849], [9.243, 1.53, 25.611], [8.194, 1.024, 19.758], [2.242, 1.535, 25.619], [3.993, 2.831, 25.243], [5.744, 1.532, 25.609], [2.28, 9.535, 19.894], [7.604, 6.967, 21.365], [0.462, 0.028, 20.174], [2.244, 9.227, 25.656], [2.243, 3.979, 25.662], [2.803, 0.887, 17.008], [1.048, 9.112, 18.097], [9.24, 3.975, 25.661], [0.496, 9.554, 23.839], [3.986, 1.582, 23.656], [6.104, 6.936, 19.53], [2.242, 6.784, 25.602], [6.198, 7.914, 17.26], [7.492, 1.577, 23.654], [9.347, 2.909, 21.605], [3.624, 8.991, 18.346], [7.132, 8.909, 20.728], [9.425, 8.045, 21.296], [9.486, 4.211, 20.047], [0.577, 5.474, 19.978], [3.982, 6.83, 23.638], [3.769, 7.004, 21.514], [0.495, 8.077, 25.224], [5.746, 9.223, 25.651], [2.244, 0.173, 24.136], [7.494, 9.55, 23.832], [8.567, 0.891, 17.016], [8.893, 8.653, 18.452], [3.992, 9.554, 23.839], [3.838, 1.622, 21.551], [0.493, 2.83, 25.243], [7.596, 1.773, 21.541], [9.245, 6.78, 25.591], [0.522, 1.634, 21.476], [9.244, 5.411, 24.123], [2.243, 5.417, 24.128], [5.545, 8.892, 19.239], [6.441, 10.374, 18.313], [5.747, 3.977, 25.662], [1.94, 7.933, 21.003], [2.311, 0.292, 21.941], [5.742, 6.783, 25.589], [0.495, 1.582, 23.656], [7.493, 2.828, 25.239], [2.249, 5.587, 22.043], [9.186, 0.381, 22.028], [9.242, 9.22, 25.649], [2.229, 2.883, 21.871], [7.35, 2.162, 18.209], [9.245, 0.167, 24.132], [0.742, 2.926, 19.865], [7.492, 6.823, 23.635], [2.245, 4.305, 20.379], [7.657, 9.606, 16.871], [3.367, 0.849, 19.657], [6.219, 4.706, 18.141], [1.556, 7.19, 16.545], [4.269, 8.842, 20.834], [7.702, 6.492, 14.123], [0.785, 4.7, 16.371], [8.218, 1.666, 15.223], [5.558, 4.757, 20.034], [3.163, 4.252, 15.028], [7.363, 5.857, 16.087], [7.306, 2.985, 16.097], [5.226, 10.341, 14.16], [6.92, 3.173, 20.254], [6.829, 0.052, 15.298], [3.727, 3.586, 13.184], [5.535, 9.54, 12.506], [1.534, 9.566, 14.827], [2.86, 3.946, 17.947], [9.322, 4.363, 16.134], [9.332, 6.181, 17.585], [2.521, 5.214, 16.436], [9.774, 2.61, 15.172], [3.721, 5.748, 19.982], [7.933, 1.364, 13.321], [7.258, 6.194, 17.951], [8.109, 5.755, 19.768], [9.178, 5.446, 14.448], [3.571, 2.123, 18.184], [10.276, 7.776, 17.229], [0.391, 6.734, 21.591], [5.297, 2.183, 17.75], [9.27, 8.471, 15.897], [6.136, 7.588, 14.691], [8.844, 3.543, 18.25], [4.583, 7.283, 11.665]]}, "structure_after_r2SCAN": {"cell_angstrom": [10.5, 10.5, 31.0], "elements": "O O Si Si Si Si O Si O O O Si O O O O O O O O Si Si Si Si O O O O O O O Si O O O O O O Si O Si O O O Si Si Si Si O O Si Si Si O O O Si O O O O O O Si Si Si O O O O O O Hf O O O Hf O Hf O O Hf Hf O Hf O O O O Hf O Hf Hf O O O O O O O O O O O O O O O O Hf O O Hf Hf O Hf O O O O Hf Hf Hf O Hf Hf Hf Hf O O O O O O Hf O O O O Hf Hf O O Hf Sc O O O O Ta O Ta Sc O O O Sc O O Sc O O O Sc O Ta O O O Ta O O Ta Ta Sc O O O O O", "tags": "010000111110011101010010010000100010011011011011111011111011000100110000112111222221222122211122112221212111111212222112121212211211222112112121111111111111111111111111111111111111", "positions_angstrom": [[1.488, 1.186, 7.138], [3.755, 1.06, 10.554], [5.208, 3.607, 6.482], [2.001, 6.512, 8.702], [0.108, 1.765, 7.832], [2.524, 10.424, 6.912], [0.411, 3.98, 11.125], [8.923, 0.656, 12.236], [3.814, 1.26, 13.292], [1.95, 10.178, 12.168], [5.602, 3.32, 12.686], [10.142, 4.735, 8.132], [2.964, 9.984, 8.43], [9.509, 8.483, 10.558], [4.707, 9.277, 9.97], [4.182, 9.051, 15.495], [0.076, 7.246, 5.338], [8.487, 7.824, 12.986], [6.92, 10.474, 6.35], [3.999, 6.488, 16.176], [5.449, 0.636, 6.684], [6.545, 5.991, 6.623], [3.6, 6.174, 11.083], [3.738, 6.014, 6.346], [5.057, 3.62, 8.098], [6.552, 3.971, 10.274], [7.717, 6.801, 5.867], [5.443, 2.107, 6.005], [2.614, 6.814, 5.514], [1.752, 9.341, 5.98], [2.39, 6.891, 10.219], [5.653, 4.68, 9.161], [9.348, 0.839, 7.323], [1.266, 7.563, 7.706], [6.91, 8.182, 10.641], [9.539, 5.99, 7.311], [3.376, 6.123, 7.932], [9.872, 10.182, 13.154], [9.437, 4.597, 10.964], [9.103, 8.836, 6.453], [0.858, 9.5, 13.207], [0.55, 1.851, 9.408], [10.342, 3.314, 7.352], [10.021, 1.653, 11.688], [6.751, 4.09, 11.882], [9.23, 7.217, 6.267], [2.947, 0.93, 11.968], [5.014, 7.649, 15.763], [4.478, 5.307, 10.05], [9.115, 4.484, 9.373], [0.659, 2.426, 10.927], [4.172, 0.146, 9.309], [5.433, 8.58, 11.201], [8.363, 3.806, 11.891], [9.622, 6.099, 11.436], [3.131, 5.181, 12.244], [9.71, 7.604, 11.915], [7.96, 9.428, 8.547], [2.058, 2.296, 11.788], [8.09, 0.045, 10.991], [6.523, 4.466, 6.056], [3.907, 4.44, 5.919], [3.986, 0.092, 6.164], [8.093, 9.164, 10.134], [1.427, 7.761, 6.09], [8.323, 10.082, 7.121], [6.714, 5.592, 12.59], [0.605, 7.992, 12.649], [5.176, 6.732, 6.156], [1.083, 5.178, 8.742], [6.45, 5.825, 8.274], [5.37, 0.556, 8.303], [8.836, 9.728, 20.051], [3.906, 3.209, 19.96], [7.272, 4.372, 23.655], [5.528, 5.924, 21.714], [2.357, 9.359, 16.461], [8.969, 5.624, 21.816], [7.273, 8.153, 25.034], [0.278, 6.906, 23.453], [3.773, 4.378, 23.665], [5.524, 5.489, 23.939], [3.771, 8.156, 25.04], [5.514, 0.976, 21.731], [5.523, 0.245, 23.947], [0.273, 4.377, 23.665], [9.023, 1.607, 25.427], [7.976, 1.05, 19.591], [2.022, 1.612, 25.434], [3.773, 2.908, 25.058], [5.523, 1.609, 25.425], [2.081, 9.578, 19.724], [7.401, 7.007, 21.193], [0.256, 0.066, 20.006], [2.023, 9.304, 25.471], [2.023, 4.057, 25.478], [2.651, 0.901, 16.844], [0.895, 9.151, 17.947], [9.019, 4.052, 25.476], [0.276, 9.631, 23.655], [3.765, 1.659, 23.472], [5.918, 6.96, 19.347], [2.021, 6.862, 25.418], [6.064, 7.91, 17.078], [7.271, 1.654, 23.469], [9.133, 2.95, 21.418], [3.46, 8.999, 18.204], [6.936, 8.939, 20.562], [9.219, 8.089, 21.138], [9.294, 4.257, 19.879], [0.38, 5.522, 19.799], [3.761, 6.907, 23.454], [3.559, 7.049, 21.332], [0.275, 8.154, 25.039], [5.525, 9.3, 25.466], [2.023, 0.25, 23.952], [7.273, 9.627, 23.648], [8.431, 0.9, 16.913], [8.763, 8.669, 18.309], [3.771, 9.631, 23.655], [3.632, 1.673, 21.362], [0.273, 2.907, 25.059], [7.381, 1.82, 21.352], [9.024, 6.857, 25.406], [0.312, 1.68, 21.288], [9.023, 5.488, 23.938], [2.022, 5.494, 23.943], [5.36, 8.91, 19.07], [6.267, 10.369, 18.127], [5.526, 4.054, 25.477], [1.735, 7.976, 20.814], [2.1, 0.348, 21.76], [5.521, 6.86, 25.405], [0.275, 1.659, 23.472], [7.273, 2.905, 25.055], [2.038, 5.637, 21.859], [8.971, 0.431, 21.85], [9.022, 9.298, 25.464], [2.021, 2.932, 21.687], [7.162, 2.193, 18.038], [9.024, 0.244, 23.948], [0.537, 2.963, 19.685], [7.271, 6.901, 23.451], [2.045, 4.347, 20.195], [7.543, 9.6, 16.739], [3.187, 0.88, 19.482], [6.052, 4.731, 17.963], [1.446, 7.226, 16.427], [4.084, 8.873, 20.678], [7.588, 6.486, 13.966], [0.646, 4.771, 16.179], [8.13, 1.663, 15.112], [5.36, 4.806, 19.844], [3.064, 4.188, 14.958], [7.238, 5.848, 15.923], [7.156, 2.974, 15.926], [5.144, 10.347, 14.076], [6.702, 3.203, 20.066], [6.772, 0.04, 15.16], [3.675, 3.565, 13.116], [5.537, 9.61, 12.423], [1.441, 9.576, 14.704], [2.67, 3.992, 17.817], [9.198, 4.374, 15.992], [9.181, 6.195, 17.452], [2.39, 5.228, 16.286], [9.689, 2.604, 15.105], [3.523, 5.793, 19.801], [7.875, 1.378, 13.212], [7.103, 6.212, 17.777], [7.911, 5.787, 19.607], [9.031, 5.396, 14.286], [3.385, 2.151, 18.012], [10.15, 7.78, 17.093], [0.19, 6.786, 21.409], [5.113, 2.202, 17.582], [9.148, 8.455, 15.756], [6.005, 7.583, 14.507], [8.655, 3.577, 18.086], [4.547, 7.332, 11.695]]}, "run_times": ["melt and quench of 2 cells with the learned potential PET-MAD, 64 runs (180 atoms): 2,666 to 7,675 s each on 4 vCPUs (AMD EPYC, Intel Xeon).", "r²SCAN relaxation, 128 runs (180 atoms): 144 to 955 s each on 16 vCPUs (AMD EPYC, Intel Xeon).", "HSE06 single point, 4 runs (180 atoms): 532 to 933 s each on 16 vCPUs (AMD EPYC)."]}